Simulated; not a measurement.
{"formula": "CdSe", "space_group": "F-43m", "property": "point defect", "of": {"defect": "In on Cd's site"}, "method": {"name": "HSE06 supercell at one k-point, with the atoms held where r²SCAN+rVV10 left them after a search in PBEsol, and corrected for its size", "program": "VASP 6.6.1, with our DFT code for the band gap and the permittivities, and pydefect 0.10.1 for the correction", "known_error": "Twenty donors' levels were 0.13 eV from measured ones on average, but the eight deeper than 0.1 eV were 0.3 off and the worst 1.2."}, "notes": ["Charges from +1 to −1 were calculated, in a supercell of 54 atoms whose images lie 12.9 Å apart. There, at one mean-value k-point, away from Γ, VASP relaxed eight defect structures with PBEsol, and then, with r²SCAN+rVV10, the best at each charge that the defect held. A relaxation stops, often at its first step in the second functional, once it is predicted to gain under 4 meV more in the first or 8 meV in the second, and that gain is counted. One that runs out of steps may have up to 50 meV left. The size correction (after Kumagai and Oba) uses a static permittivity of 9.9.", "A DX centre isn't ruled out, since the search has missed that deep state of charge −1 in other such donors. Only the nearest neighbours are listed, so longer bonds may be left out.", "A shallow level's depth isn't the hybrid's own, since the model takes its mass and permittivity from the study in r²SCAN."], "caution": "The crystal's structure or ground state is in some doubt; see the notes after the results.", "values": {"host_band_gap_eV": 1.52, "stable_charges": [1, 0], "transition_levels": [{"charges": "+1/0", "above_valence_band_eV": 1.51, "below_conduction_band_eV": 0.01, "kind": "shallow donor"}]}, "structure": {"cell": {"a": 6.101}, "sites": [["Cd", "4a", 0, 0, 0], ["Se", "4c", 0.25, 0.25, 0.25]], "relaxed_in": "r²SCAN+rVV10", "starting_structure": "a calculated one from the Materials Project"}, "ground_state": {"method": "r²SCAN+rVV10", "program": "our DFT code", "energy_above_hull_meV_per_atom": 0, "magnetic_order": "none"}, "notes_on_the_results": {"notes": ["VASP then ran HSE06 on two of the defect's structures and on the perfect cell, with the atoms held. Those are the states that were stable in r²SCAN or might become so, and the hybrid hasn't tested any other charge. The valence-band top is the perfect cell's highest level, moved by r²SCAN's step from its k-point to the true top, and the gap of 1.5 eV is HSE06's by our DFT code.", "As the Fermi level rises through the gap, the defect's charge goes from +1 to 0. (+1/0) is shallow: no deeper state of its electron was found, and a hydrogen-like model with a calculated band mass of 0.11 free-electron masses binds it by roughly 0.015 eV. No negative state was found to be stable in the gap.", "Counting from the valence-band top, the study from r²SCAN+rVV10's energies, in the same gap, has (+1/0) shallow, about 0.015 eV from the conduction-band bottom by a hydrogen-like model.", "At a charge of +1, it has 4 Se at 2.60 Å, where Cd had 4 Se at 2.64 Å.", "The remaining notes are on the crystal's structure and ground state.", "At its size, the gap in r²SCAN+rVV10 is typically 20 to 40% too narrow, by our tests, and can be under half the real one."]}, "run_times": {"this_property": ["Our DFT code, r²SCAN single point, 2 runs (2 atoms): 3 s (6×6×6 k-mesh) and 4 s (9×9×9 k-mesh) on 4 vCPUs (Intel Xeon).", "Our DFT code, r²SCAN single point with band energies, 3 runs (2 atoms): from 3 s (6×6×6 k-mesh, bands at 2 k-points) to 4 s (7×7×7 k-mesh, bands at 4 k-points) on 4 vCPUs, summing to 11 s.", "Our DFT code, HSE06 single point with band energies (2 atoms, 7×7×7 k-mesh, bands at 1 k-point): 12 s on 16 vCPUs (AMD EPYC).", "Our DFT code, r²SCAN DFPT Γ-point phonons, permittivity and Born charges with their ground state (2 atoms, 7×7×7 k-mesh, 10×10×10 k-mesh for the density and further k-points of its own for the field's response): 19 s on 4 vCPUs (AMD EPYC).", "pydefect, finite-size charge corrections, 10 runs: 2 to 3 s each on 4 vCPUs, summing to 24 s.", "Its runs, timed or not, include those on the perfect crystal, and the semilocal search for the defect's structures."]}}